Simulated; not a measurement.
{"material": "amorphous Nb₀.₈Ga₀.₂O₂.₃ on Si", "family": "amorphous insulators on silicon, germanium and other cubic channels", "design": {"channel": "Si", "host": "Nb", "guest": "Ga", "share": 0.2, "nitrogen": 0}, "what": "one cell of amorphous Nb₀.₈Ga₀.₂O₂.₃", "formula": "Ga6Nb24O69", "method": "Quenched from the melt with the learned potential PET-MAD, which also gave the vibrations, and relaxed with its cell in r²SCAN (our DFT code). The gap with vibrations is from one snapshot, so its difference from the gap at rest is noisy. A gap is at Γ. It passes over one filled level for every 20 anions, and up to as many empty ones that are spread over fewer than ten atoms. Our DFT code is version 0.2.0, and VASP is version 6.6.1, in our patched build r10. PET-MAD gives forces in two ways, as the gradient of its energy and by a quicker direct prediction, which needn't agree with it. This cell was quenched with the gradient, and the glasses in the method's own check against measurements with the direct forces. The optical permittivity is from r²SCAN in VASP.", "check_against_measurements": {"summary": "This method failed its check, against internal photoemission from one group on 12 channels and photoemission from seven groups on silicon. Between channels, a change in the insulator's conduction edge over the channel's valence edge was 0.68 eV off (root mean square), where 0.5 was allowed and predicting no change gives 0.70. A change of insulator was 0.69 eV off for electrons, against 0.64, and 0.87 for holes, against 0.92. Without silica, both were about twice as far off as predicting no change. Against internal photoemission, the conduction edges of insulators other than silica lay 0.5 eV too low on silicon, on average, and 0.5 eV too high on germanium. Barriers for holes were 0.7 eV too high on average, and Al₂O₃'s and HfO₂'s on silicon 0.9 to 2.3 eV too high. Nine of the alloy channels weren't compared, SiGe among them. The channel's gap, which the barrier for electrons subtracts, is unchecked, as are the density, the permittivity and the bonds.", "properties": {}}, "caveats": ["By our own rule, a cell is partly crystallised if its cations' strongest Bragg peak is over half a perfect crystal's. Glassy ones have 0.15 to 0.4 of it, and some lie between.", "The hybrid's gaps of these glasses can miss those of real films by about 2 eV either way. Silica's is 9.9 eV against a measured 8.9 (Afanas'ev and Stesmans, 2000)."], "quench_ps": 14.4, "partly_crystallised": false, "density_g_cm3": 4.322, "optical_permittivity_zz": 4.351, "gap_ev": {"r2scan": 3.44, "hse06": 4.49, "dielectric_dependent_pbe0": 5.073, "dielectric_dependent_pbe0_with_vibrations": 4.757}, "cations": {"Ga": {"anions_around": 4.667, "median_bond_angstrom": 1.898}, "Nb": {"anions_around": 5.5, "median_bond_angstrom": 1.949}}, "largest_force_left_ev_angstrom": 0.031, "structure_from_learned_potential": {"lattice_angstrom": [[11.457, 0.0, 0.0], [0.0, 11.457, 0.0], [0.0, 0.0, 11.457]], "sites_fractional": [["O", 0.1726, 0.117, 0.0592], ["Nb", 0.9432, 0.5264, 0.0966], ["O", 0.9679, 0.7046, 0.5315], ["O", 0.2005, 0.356, 0.3288], ["Nb", 0.3097, 0.6924, 0.5335], ["O", 0.0744, 0.4307, 0.6854], ["O", 0.4426, 0.3112, 0.3857], ["Nb", 0.1545, 0.9863, 0.1662], ["O", 0.2202, 0.0467, 0.2984], ["O", 0.4593, 0.167, 0.2167], ["Nb", 0.7317, 0.613, 0.6451], ["O", 0.3468, 0.5792, 0.6577], ["O", 0.6659, 0.6158, 0.8126], ["O", 0.4513, 0.3161, 0.6277], ["O", 0.3318, 0.3101, 0.0192], ["Nb", 0.0387, 0.3285, 0.3349], ["Nb", 0.7375, 0.9055, 0.9527], ["Nb", 0.492, 0.0298, 0.7998], ["O", 0.8845, 0.9146, 0.5087], ["Nb", 0.0278, 0.5369, 0.5771], ["O", 0.5452, 0.9119, 0.2689], ["O", 0.6197, 0.9225, 0.8334], ["O", 0.6102, 0.1708, 0.4408], ["Ga", 0.6738, 0.821, 0.2061], ["O", 0.7835, 0.7634, 0.6771], ["O", 0.0698, 0.1877, 0.4255], ["O", 0.3848, 0.549, 0.4269], ["O", 0.0204, 0.9084, 0.7214], ["O", 0.6808, 0.1787, 0.189], ["O", 0.4009, 0.1467, 0.872], ["O", 0.1758, 0.9982, 0.5802], ["O", 0.2894, 0.2128, 0.5276], ["Ga", 0.4937, 0.9092, 0.4308], ["O", 0.0295, 0.42, 0.1802], ["O", 0.8049, 0.0574, 0.3383], ["O", 0.8549, 0.5184, 0.6534], ["O", 0.992, 0.0245, 0.1504], ["O", 0.823, 0.1712, 0.0242], ["O", 0.0211, 0.6635, 0.3155], ["O", 0.5894, 0.3324, 0.0257], ["Nb", 0.3472, 0.4407, 0.3206], ["Nb", 0.8503, 0.11, 0.1765], ["Ga", 0.9414, 0.7833, 0.6726], ["O", 0.2337, 0.7875, 0.6362], ["O", 0.166, 0.5793, 0.5157], ["O", 0.1894, 0.0579, 0.8272], ["Nb", 0.8099, 0.1452, 0.7915], ["O", 0.4446, 0.7784, 0.5028], ["Nb", 0.7061, 0.555, 0.3207], ["Nb", 0.2056, 0.0952, 0.4618], ["O", 0.9074, 0.2702, 0.8031], ["O", 0.164, 0.8068, 0.8754], ["O", 0.182, 0.8266, 0.1384], ["O", 0.9806, 0.4301, 0.4472], ["O", 0.7614, 0.9517, 0.1169], ["O", 0.7918, 0.1166, 0.6302], ["O", 0.4383, 0.4469, 0.1857], ["Nb", 0.4818, 0.0265, 0.1523], ["Ga", 0.6609, 0.1915, 0.0196], ["O", 0.2449, 0.5678, 0.2301], ["O", 0.8462, 0.0037, 0.8665], ["O", 0.0543, 0.8895, 0.32], ["Ga", 0.5857, 0.2557, 0.2982], ["O", 0.3405, 0.9791, 0.1077], ["O", 0.3976, 0.0386, 0.4514], ["O", 0.0249, 0.6543, 0.7449], ["O", 0.1515, 0.2922, 0.8674], ["Nb", 0.7649, 0.0244, 0.4895], ["O", 0.4473, 0.4358, 0.849], ["O", 0.5687, 0.051, 0.0116], ["O", 0.6487, 0.4053, 0.314], ["O", 0.8452, 0.5434, 0.24], ["O", 0.9238, 0.238, 0.2505], ["O", 0.99, 0.4883, 0.9346], ["Nb", 0.4576, 0.4166, 0.0206], ["O", 0.5185, 0.0954, 0.6514], ["Nb", 0.2472, 0.1869, 0.933], ["O", 0.5883, 0.5183, 0.6308], ["Nb", 0.0985, 0.6538, 0.8984], ["O", 0.2199, 0.5674, 0.8988], ["O", 0.0367, 0.6577, 0.0717], ["O", 0.6258, 0.7925, 0.0471], ["O", 0.6631, 0.1792, 0.8456], ["O", 0.7815, 0.542, 0.03], ["Nb", 0.4628, 0.1868, 0.5197], ["Nb", 0.1805, 0.9171, 0.7482], ["Nb", 0.1671, 0.7035, 0.2542], ["Nb", 0.9418, 0.8006, 0.3847], ["O", 0.8061, 0.7981, 0.2993], ["Ga", 0.0241, 0.3753, 0.8256], ["O", 0.6217, 0.6648, 0.2414], ["O", 0.5262, 0.5748, 0.0096], ["O", 0.8095, 0.7681, 0.93], ["O", 0.6383, 0.9302, 0.4961], ["O", 0.2499, 0.7552, 0.3812], ["Nb", 0.6688, 0.6409, 0.97], ["O", 0.3742, 0.9331, 0.7671], ["Nb", 0.4524, 0.4635, 0.6922], ["O", 0.7259, 0.6149, 0.4733]]}, "structure_after_r2scan": {"lattice_angstrom": [[11.579, 0.44, -0.253], [0.44, 11.415, 0.041], [-0.253, 0.041, 10.929]], "sites_fractional": [["O", 0.1487, 0.1537, 0.1323], ["Nb", 0.9322, 0.5541, 0.1061], ["O", 0.9836, 0.6943, 0.512], ["O", 0.2058, 0.347, 0.3048], ["Nb", 0.3241, 0.695, 0.5244], ["O", 0.0893, 0.4114, 0.7044], ["O", 0.4385, 0.3069, 0.3579], ["Nb", 0.1432, 0.9863, 0.1876], ["O", 0.1975, 0.0041, 0.3455], ["O", 0.4726, 0.1618, 0.1932], ["Nb", 0.7481, 0.61, 0.6584], ["O", 0.4391, 0.6077, 0.6406], ["O", 0.6606, 0.668, 0.8114], ["O", 0.5089, 0.353, 0.5809], ["O", 0.3086, 0.308, 0.0275], ["Nb", 0.0515, 0.3291, 0.3252], ["Nb", 0.7484, 0.9029, 0.9507], ["Nb", 0.4953, 0.0302, 0.8153], ["O", 0.8775, 0.9035, 0.5106], ["Nb", 0.0591, 0.5287, 0.5915], ["O", 0.5323, 0.9199, 0.2438], ["O", 0.6287, 0.9287, 0.8108], ["O", 0.6148, 0.1631, 0.4354], ["Ga", 0.6618, 0.8256, 0.1913], ["O", 0.8118, 0.754, 0.6839], ["O", 0.0858, 0.1978, 0.4372], ["O", 0.3786, 0.5491, 0.4097], ["O", 0.0481, 0.8972, 0.7159], ["O", 0.6892, 0.2025, 0.182], ["O", 0.3929, 0.1093, 0.9401], ["O", 0.2049, 0.031, 0.6256], ["O", 0.3028, 0.2401, 0.5361], ["Ga", 0.489, 0.9234, 0.4105], ["O", 0.0121, 0.4235, 0.1658], ["O", 0.8105, 0.056, 0.3371], ["O", 0.8817, 0.5225, 0.6506], ["O", 0.9842, 0.0209, 0.1321], ["O", 0.8126, 0.171, 0.0073], ["O", 0.9817, 0.6594, 0.26], ["O", 0.5445, 0.3279, 0.0122], ["Nb", 0.3393, 0.447, 0.2951], ["Nb", 0.8509, 0.1166, 0.1756], ["Ga", 0.9595, 0.7853, 0.6597], ["O", 0.2588, 0.7909, 0.6391], ["O", 0.2028, 0.5668, 0.5606], ["O", 0.1863, 0.0263, 0.8892], ["Nb", 0.8063, 0.1518, 0.801], ["O", 0.4265, 0.7922, 0.4561], ["Nb", 0.6893, 0.558, 0.32], ["Nb", 0.2242, 0.1058, 0.4865], ["O", 0.8905, 0.2808, 0.7995], ["O", 0.1937, 0.7742, 0.8823], ["O", 0.1886, 0.8313, 0.1378], ["O", 0.014, 0.4408, 0.4406], ["O", 0.7623, 0.9449, 0.1218], ["O", 0.7904, 0.1133, 0.6294], ["O", 0.4226, 0.4758, 0.1604], ["Nb", 0.4619, 0.0325, 0.1121], ["Ga", 0.6492, 0.2033, 0.0102], ["O", 0.2172, 0.5638, 0.217], ["O", 0.8491, 0.9959, 0.8616], ["O", 0.0299, 0.87, 0.299], ["Ga", 0.586, 0.2614, 0.2916], ["O", 0.3062, 0.004, 0.1166], ["O", 0.3978, 0.0588, 0.4421], ["O", 0.0508, 0.6492, 0.7395], ["O", 0.1173, 0.2577, 0.8991], ["Nb", 0.7494, 0.0286, 0.4879], ["O", 0.4141, 0.4013, 0.8118], ["O", 0.5887, 0.0485, 0.9966], ["O", 0.6319, 0.4142, 0.3157], ["O", 0.8291, 0.5268, 0.2578], ["O", 0.9307, 0.2336, 0.2486], ["O", 0.9957, 0.5034, 0.9333], ["Nb", 0.4106, 0.4218, 0.9899], ["O", 0.4927, 0.1206, 0.6682], ["Nb", 0.2255, 0.1676, 0.9857], ["O", 0.6632, 0.4723, 0.7226], ["Nb", 0.124, 0.6289, 0.9039], ["O", 0.2522, 0.5339, 0.9337], ["O", 0.0504, 0.6685, 0.0553], ["O", 0.6064, 0.8096, 0.024], ["O", 0.6545, 0.1932, 0.8302], ["O", 0.779, 0.5442, 0.029], ["Nb", 0.4647, 0.2073, 0.5183], ["Nb", 0.201, 0.9051, 0.7733], ["Nb", 0.138, 0.7067, 0.2347], ["Nb", 0.9208, 0.7951, 0.3789], ["O", 0.7716, 0.7814, 0.3154], ["Ga", 0.0095, 0.3709, 0.8383], ["O", 0.6201, 0.6599, 0.1978], ["O", 0.5151, 0.5638, 0.9591], ["O", 0.8205, 0.7606, 0.9652], ["O", 0.6296, 0.9334, 0.4933], ["O", 0.2102, 0.7295, 0.386], ["Nb", 0.6451, 0.6454, 0.9734], ["O", 0.3839, 0.9304, 0.7854], ["Nb", 0.5062, 0.4665, 0.7], ["O", 0.6917, 0.6089, 0.4905]]}, "run_times": ["r²SCAN and HSE06 on the channel's crystal in our DFT code (8 atoms): 26 s on 16 vCPUs (Intel Xeon).", "melt and quench of the insulator on the channel with PET-MAD, 10 runs (216 atoms): 612 to 1,655 s each on 16 vCPUs (AMD EPYC, Intel Xeon).", "r²SCAN relaxation of the stack in our DFT code, 10 runs (216 atoms): 164 to 648 s each on 16 vCPUs (AMD EPYC, Intel Xeon).", "melt, quench and vibrations of the glass with PET-MAD, on its energy's gradient, 6 runs (99 atoms): 2,576 to 3,995 s each on 4 vCPUs (AMD EPYC).", "r²SCAN relaxation of the glass in our DFT code, 6 runs (99 atoms): 211 to 701 s each on 16 vCPUs (AMD EPYC, Intel Xeon).", "levels of the glass in our DFT code, once with HSE06 and twice with dielectric-dependent PBE0, 6 runs (99 atoms): 217 to 633 s each on 16 vCPUs (AMD EPYC, Intel Xeon)."]}